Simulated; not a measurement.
{"material": "amorphous Ta₀.₉Be₀.₁O₁.₄₃N₀.₆₁ on 4H-SiC", "family": "amorphous insulators on GaN and silicon carbide", "design": {"channel": "4H-SiC", "host": "Ta", "guest": "Be", "share": 0.1, "nitrogen": 0.3}, "what": "one periodic stack of amorphous Ta₀.₉Be₀.₁O₁.₄₃N₀.₆₁ and 4H-SiC(0001), with two interfaces", "formula": "Be3Ta29C120H24N23O53Si120", "method": "Quenched from the melt with the learned potential PET-MAD, and partly relaxed in r²SCAN with the channel's inner planes held. The barriers use this stack's line-up, HSE06 edges for the channel, and dielectric-dependent PBE0 edges for the vibrating glass. The channel is two mirrored halves, whose backs are capped with hydrogen and face each other across a gap.", "check_against_measurements": {"summary": "Barriers for holes were compared with 18 photoemission values from three groups, mostly of simple oxides on GaN. A change of insulator within one group's values was 0.63 eV off, against 1.03 eV for predicting no change, but among the metal oxides alone it was hardly better than predicting no change. Barriers for electrons failed the same check (1.6 eV off, no better than no change), and oxynitrides, the interface's own dipole and the other properties are unchecked.", "properties": {"barrier for holes": {"bar": "missed, with an error in a change of 0.63 eV, where 0.5 was allowed and predicting no change gives 1.03", "least_change_taken_as_resolved": "0.65 eV"}}, "failed": {"barrier for electrons": "an error in a change of 1.63 eV, against a bar of 0.50 and 1.60 for predicting no change"}}, "known_limit": "Against 12 measured cases on GaN and SiC, ten of this method's conduction edges were within about 0.8 eV, as often high as low. MgO's was about 3 eV too low, and that of an oxide of Al and Ti 1.5 eV too high. So a change in the barrier for electrons between insulators was no better than predicting none.", "caveats": ["By our own rule, a cell is partly crystallised if its cations' strongest Bragg peak is over half a perfect crystal's. Glassy ones have 0.15 to 0.4 of it, and some lie between.", "The hybrid's gaps of these glasses can miss those of real films by about 2 eV either way. Silica's is 9.9 eV against a measured 8.9 (Afanas'ev and Stesmans, 2000), and MgO's barriers on GaN are 2.3 eV for holes and 0.1 for electrons, against a measured 1.2 and 2.8 (Supardan and colleagues, 2019)."], "quench_ps": 13.8, "partly_crystallised": false, "strongest_bragg_peak_of_the_cations": 0.288, "barriers_ev": {"electrons": -0.194, "holes": 0.934}, "r2scan_gap_at_one_k_point_ev": 2.042, "largest_force_left_ev_angstrom": 0.098, "structure_from_learned_potential": {"lattice_angstrom": [[9.228, 5.328, 0.0], [-9.228, 5.328, 0.0], [0.0, 0.0, 43.664]], "sites_fractional": [["Si", 0.9962, 0.5, 0.6282], ["Si", 0.1604, 0.8311, 0.6274], ["Si", 0.9966, 0.9999, 0.6268], ["Si", 0.1674, 0.3362, 0.6277], ["Si", 0.3334, 0.6651, 0.6292], ["Si", 0.3294, 0.164, 0.6264], ["Si", 0.501, 0.5028, 0.6263], ["Si", 0.6667, 0.8373, 0.6283], ["Si", 0.4968, 0.9936, 0.6294], ["Si", 0.662, 0.3324, 0.6278], ["Si", 0.8329, 0.6715, 0.6288], ["Si", 0.8327, 0.1725, 0.6287], ["C", 0.1657, 0.6649, 0.6145], ["C", 0.3314, 0.9976, 0.6143], ["C", 0.1647, 0.1668, 0.6134], ["C", 0.3343, 0.502, 0.6131], ["C", 0.4974, 0.8307, 0.6135], ["C", 0.497, 0.3328, 0.6129], ["C", 0.6672, 0.6698, 0.6136], ["C", 0.832, 0.0048, 0.6136], ["C", 0.6623, 0.1648, 0.6143], ["C", 0.8302, 0.5012, 0.614], ["C", 0.9972, 0.834, 0.6122], ["C", 0.9991, 0.3356, 0.6135], ["Si", 0.1666, 0.6659, 0.5705], ["Si", 0.3332, 0.9994, 0.5704], ["Si", 0.1662, 0.1667, 0.57], ["Si", 0.3336, 0.501, 0.5699], ["Si", 0.4994, 0.8326, 0.5703], ["Si", 0.4997, 0.3332, 0.5697], ["Si", 0.6671, 0.6675, 0.5702], ["Si", 0.8328, 0.0011, 0.5703], ["Si", 0.6657, 0.1659, 0.5705], ["Si", 0.8328, 0.5004, 0.5704], ["Si", 0.9992, 0.8331, 0.5697], ["Si", 0.9996, 0.3337, 0.5702], ["C", 0.1667, 0.5, 0.5557], ["C", 0.3333, 0.8333, 0.5557], ["C", 0.1667, 1.0, 0.5557], ["C", 0.3333, 0.3333, 0.5557], ["C", 0.5, 0.6667, 0.5557], ["C", 0.5, 0.1667, 0.5557], ["C", 0.6667, 0.5, 0.5557], ["C", 0.8333, 0.8333, 0.5557], ["C", 0.6667, 1.0, 0.5557], ["C", 0.8333, 0.3333, 0.5557], ["C", 0.0, 0.6667, 0.5557], ["C", 0.0, 0.1667, 0.5557], ["Si", 0.1667, 0.5, 0.5123], ["Si", 0.3333, 0.8333, 0.5123], ["Si", 0.1667, 1.0, 0.5123], ["Si", 0.3333, 0.3333, 0.5123], ["Si", 0.5, 0.6667, 0.5123], ["Si", 0.5, 0.1667, 0.5123], ["Si", 0.6667, 0.5, 0.5123], ["Si", 0.8333, 0.8333, 0.5123], ["Si", 0.6667, 1.0, 0.5123], ["Si", 0.8333, 0.3333, 0.5123], ["Si", 0.0, 0.6667, 0.5123], ["Si", 0.0, 0.1667, 0.5123], ["C", 0.1667, 0.6667, 0.4978], ["C", 0.3333, 0.0, 0.4978], ["C", 0.1667, 0.1667, 0.4978], ["C", 0.3333, 0.5, 0.4978], ["C", 0.5, 0.8333, 0.4978], ["C", 0.5, 0.3333, 0.4978], ["C", 0.6667, 0.6667, 0.4978], ["C", 0.8333, 0.0, 0.4978], ["C", 0.6667, 0.1667, 0.4978], ["C", 0.8333, 0.5, 0.4978], ["C", 0.0, 0.8333, 0.4978], ["C", 0.0, 0.3333, 0.4978], ["Si", 0.1667, 0.6667, 0.4546], ["Si", 0.3333, 0.0, 0.4546], ["Si", 0.1667, 0.1667, 0.4546], ["Si", 0.3333, 0.5, 0.4546], ["Si", 0.5, 0.8333, 0.4546], ["Si", 0.5, 0.3333, 0.4546], ["Si", 0.6667, 0.6667, 0.4546], ["Si", 0.8333, 0.0, 0.4546], ["Si", 0.6667, 0.1667, 0.4546], ["Si", 0.8333, 0.5, 0.4546], ["Si", 0.0, 0.8333, 0.4546], ["Si", 0.0, 0.3333, 0.4546], ["C", 1.0, 0.5, 0.4403], ["C", 0.1667, 0.8333, 0.4403], ["C", 0.0, 0.0, 0.4403], ["C", 0.1667, 0.3333, 0.4403], ["C", 0.3333, 0.6667, 0.4403], ["C", 0.3333, 0.1667, 0.4403], ["C", 0.5, 0.5, 0.4403], ["C", 0.6667, 0.8333, 0.4403], ["C", 0.5, 1.0, 0.4403], ["C", 0.6667, 0.3333, 0.4403], ["C", 0.8333, 0.6667, 0.4403], ["C", 0.8333, 0.1667, 0.4403], ["Si", 1.0, 0.5, 0.397], ["Si", 0.1667, 0.8333, 0.397], ["Si", 0.0, 0.0, 0.397], ["Si", 0.1667, 0.3333, 0.397], ["Si", 0.3333, 0.6667, 0.397], ["Si", 0.3333, 0.1667, 0.397], ["Si", 0.5, 0.5, 0.397], ["Si", 0.6667, 0.8333, 0.397], ["Si", 0.5, 1.0, 0.397], ["Si", 0.6667, 0.3333, 0.397], ["Si", 0.8333, 0.6667, 0.397], ["Si", 0.8333, 0.1667, 0.397], ["C", 0.1667, 0.6667, 0.3825], ["C", 0.3333, 0.0, 0.3825], ["C", 0.1667, 0.1667, 0.3825], ["C", 0.3333, 0.5, 0.3825], ["C", 0.5, 0.8333, 0.3825], ["C", 0.5, 0.3333, 0.3825], ["C", 0.6667, 0.6667, 0.3825], ["C", 0.8333, 0.0, 0.3825], ["C", 0.6667, 0.1667, 0.3825], ["C", 0.8333, 0.5, 0.3825], ["C", 0.0, 0.8333, 0.3825], ["C", 0.0, 0.3333, 0.3825], ["H", 0.1667, 0.6667, 0.358], ["H", 0.3333, 0.0, 0.358], ["H", 0.1667, 0.1667, 0.358], ["H", 0.3333, 0.5, 0.358], ["H", 0.5, 0.8333, 0.358], ["H", 0.5, 0.3333, 0.358], ["H", 0.6667, 0.6667, 0.358], ["H", 0.8333, 0.0, 0.358], ["H", 0.6667, 0.1667, 0.358], ["H", 0.8333, 0.5, 0.358], ["H", 0.0, 0.8333, 0.358], ["H", 0.0, 0.3333, 0.358], ["Si", 0.002, 0.5032, 0.0017], ["Si", 0.1648, 0.8345, 0.0011], ["Si", 0.003, 0.0057, 0.9987], ["Si", 0.1698, 0.3405, 0.9996], ["Si", 0.3384, 0.6716, 0.0016], ["Si", 0.3336, 0.1699, 0.9998], ["Si", 0.5013, 0.506, 0.9999], ["Si", 0.6708, 0.8353, 0.0003], ["Si", 0.4978, 0.9991, 0.9997], ["Si", 0.6687, 0.3362, 0.9997], ["Si", 0.8306, 0.668, 0.9995], ["Si", 0.8312, 0.1659, 0.0015], ["C", 0.1685, 0.6696, 0.0151], ["C", 0.3326, 0.0022, 0.0143], ["C", 0.168, 0.1717, 0.014], ["C", 0.3344, 0.5028, 0.015], ["C", 0.5051, 0.8376, 0.0148], ["C", 0.5011, 0.3368, 0.0133], ["C", 0.6672, 0.6689, 0.0151], ["C", 0.8354, 0.0015, 0.0148], ["C", 0.664, 0.1666, 0.0145], ["C", 0.8349, 0.5041, 0.0146], ["C", 0.9986, 0.8358, 0.0134], ["C", 0.0006, 0.3346, 0.0147], ["Si", 0.1668, 0.6671, 0.0581], ["Si", 0.3334, 0.0007, 0.0576], ["Si", 0.1667, 0.1676, 0.0573], ["Si", 0.3335, 0.5001, 0.0579], ["Si", 0.5014, 0.8343, 0.0578], ["Si", 0.5001, 0.334, 0.0571], ["Si", 0.6667, 0.667, 0.0578], ["Si", 0.8338, 0.0001, 0.0578], ["Si", 0.6658, 0.1664, 0.0576], ["Si", 0.8334, 0.5009, 0.0577], ["Si", 0.9994, 0.8338, 0.0573], ["Si", 0.0003, 0.3333, 0.0579], ["C", 0.1667, 0.5, 0.072], ["C", 0.3333, 0.8333, 0.072], ["C", 0.1667, 1.0, 0.072], ["C", 0.3333, 0.3333, 0.072], ["C", 0.5, 0.6667, 0.072], ["C", 0.5, 0.1667, 0.072], ["C", 0.6667, 0.5, 0.072], ["C", 0.8333, 0.8333, 0.072], ["C", 0.6667, 1.0, 0.072], ["C", 0.8333, 0.3333, 0.072], ["C", 0.0, 0.6667, 0.072], ["C", 0.0, 0.1667, 0.072], ["Si", 0.1667, 0.5, 0.1153], ["Si", 0.3333, 0.8333, 0.1153], ["Si", 0.1667, 1.0, 0.1153], ["Si", 0.3333, 0.3333, 0.1153], ["Si", 0.5, 0.6667, 0.1153], ["Si", 0.5, 0.1667, 0.1153], ["Si", 0.6667, 0.5, 0.1153], ["Si", 0.8333, 0.8333, 0.1153], ["Si", 0.6667, 1.0, 0.1153], ["Si", 0.8333, 0.3333, 0.1153], ["Si", 0.0, 0.6667, 0.1153], ["Si", 0.0, 0.1667, 0.1153], ["C", 0.1667, 0.6667, 0.1298], ["C", 0.3333, 0.0, 0.1298], ["C", 0.1667, 0.1667, 0.1298], ["C", 0.3333, 0.5, 0.1298], ["C", 0.5, 0.8333, 0.1298], ["C", 0.5, 0.3333, 0.1298], ["C", 0.6667, 0.6667, 0.1298], ["C", 0.8333, 0.0, 0.1298], ["C", 0.6667, 0.1667, 0.1298], ["C", 0.8333, 0.5, 0.1298], ["C", 0.0, 0.8333, 0.1298], ["C", 0.0, 0.3333, 0.1298], ["Si", 0.1667, 0.6667, 0.173], ["Si", 0.3333, 0.0, 0.173], ["Si", 0.1667, 0.1667, 0.173], ["Si", 0.3333, 0.5, 0.173], ["Si", 0.5, 0.8333, 0.173], ["Si", 0.5, 0.3333, 0.173], ["Si", 0.6667, 0.6667, 0.173], ["Si", 0.8333, 0.0, 0.173], ["Si", 0.6667, 0.1667, 0.173], ["Si", 0.8333, 0.5, 0.173], ["Si", 0.0, 0.8333, 0.173], ["Si", 0.0, 0.3333, 0.173], ["C", 1.0, 0.5, 0.1873], ["C", 0.1667, 0.8333, 0.1873], ["C", 0.0, 0.0, 0.1873], ["C", 0.1667, 0.3333, 0.1873], ["C", 0.3333, 0.6667, 0.1873], ["C", 0.3333, 0.1667, 0.1873], ["C", 0.5, 0.5, 0.1873], ["C", 0.6667, 0.8333, 0.1873], ["C", 0.5, 1.0, 0.1873], ["C", 0.6667, 0.3333, 0.1873], ["C", 0.8333, 0.6667, 0.1873], ["C", 0.8333, 0.1667, 0.1873], ["Si", 1.0, 0.5, 0.2307], ["Si", 0.1667, 0.8333, 0.2307], ["Si", 0.0, 0.0, 0.2307], ["Si", 0.1667, 0.3333, 0.2307], ["Si", 0.3333, 0.6667, 0.2307], ["Si", 0.3333, 0.1667, 0.2307], ["Si", 0.5, 0.5, 0.2307], ["Si", 0.6667, 0.8333, 0.2307], ["Si", 0.5, 1.0, 0.2307], ["Si", 0.6667, 0.3333, 0.2307], ["Si", 0.8333, 0.6667, 0.2307], ["Si", 0.8333, 0.1667, 0.2307], ["C", 0.1667, 0.6667, 0.2451], ["C", 0.3333, 0.0, 0.2451], ["C", 0.1667, 0.1667, 0.2451], ["C", 0.3333, 0.5, 0.2451], ["C", 0.5, 0.8333, 0.2451], ["C", 0.5, 0.3333, 0.2451], ["C", 0.6667, 0.6667, 0.2451], ["C", 0.8333, 0.0, 0.2451], ["C", 0.6667, 0.1667, 0.2451], ["C", 0.8333, 0.5, 0.2451], ["C", 0.0, 0.8333, 0.2451], ["C", 0.0, 0.3333, 0.2451], ["H", 0.1667, 0.6667, 0.2696], ["H", 0.3333, 0.0, 0.2696], ["H", 0.1667, 0.1667, 0.2696], ["H", 0.3333, 0.5, 0.2696], ["H", 0.5, 0.8333, 0.2696], ["H", 0.5, 0.3333, 0.2696], ["H", 0.6667, 0.6667, 0.2696], ["H", 0.8333, 0.0, 0.2696], ["H", 0.6667, 0.1667, 0.2696], ["H", 0.8333, 0.5, 0.2696], ["H", 0.0, 0.8333, 0.2696], ["H", 0.0, 0.3333, 0.2696], ["O", 0.9104, 0.9262, 0.7709], ["Ta", 0.3937, 0.7358, 0.7961], ["Ta", 0.2078, 0.043, 0.8569], ["N", 0.692, 0.3416, 0.9613], ["O", 0.8626, 0.4066, 0.9014], ["N", 0.6719, 0.845, 0.6675], ["N", 0.96, 0.4579, 0.8199], ["O", 0.528, 0.1884, 0.778], ["Ta", 0.594, 0.0673, 0.7611], ["Ta", 0.8425, 0.3417, 0.9422], ["N", 0.5763, 0.7426, 0.7808], ["O", 0.0869, 0.8358, 0.8611], ["N", 0.651, 0.3304, 0.668], ["O", 0.1703, 0.7215, 0.7158], ["Ta", 0.4034, 0.4602, 0.8722], ["Ta", 0.303, 0.5497, 0.9303], ["O", 0.2299, 0.9476, 0.7495], ["Ta", 0.4669, 0.3289, 0.6874], ["O", 0.0199, 0.7254, 0.7897], ["O", 0.1384, 0.8153, 0.6639], ["N", 0.1805, 0.3587, 0.6658], ["Ta", 0.1551, 0.5059, 0.8337], ["O", 0.6905, 0.9756, 0.9078], ["N", 0.9251, 0.0688, 0.7166], ["Ta", 0.2484, 0.468, 0.7], ["O", 0.4193, 0.6478, 0.7201], ["O", 0.6934, 0.8422, 0.9621], ["O", 0.5028, 0.9448, 0.7963], ["O", 0.5538, 0.2958, 0.7234], ["O", 0.7042, 0.9124, 0.8399], ["Ta", 0.5903, 0.8256, 0.8765], ["O", 0.2663, 0.709, 0.831], ["Ta", 0.8051, 0.3366, 0.6923], ["N", 0.4901, 0.6462, 0.9086], ["O", 0.3468, 0.366, 0.7157], ["O", 0.95, 0.8062, 0.7185], ["O", 0.6426, 0.4865, 0.9102], ["Be", 0.4586, 0.0367, 0.8819], ["O", 0.983, 0.9891, 0.6637], ["O", 0.6127, 0.5755, 0.7407], ["N", 0.8239, 0.1607, 0.9617], ["O", 0.2286, 0.661, 0.9124], ["Ta", 0.0076, 0.6889, 0.6956], ["Ta", 0.6663, 0.6465, 0.9316], ["O", 0.5789, 0.1902, 0.8955], ["Ta", 0.9445, 0.2015, 0.7436], ["O", 0.3432, 0.6627, 0.6681], ["Ta", 0.6864, 0.3734, 0.8811], ["Ta", 0.8634, 0.584, 0.8145], ["O", 0.1126, 0.2276, 0.7658], ["O", 0.4725, 0.9771, 0.9625], ["O", 0.4145, 0.3476, 0.7891], ["O", 0.8345, 0.2062, 0.6659], ["Ta", 0.2119, 0.2562, 0.803], ["O", 0.5063, 0.495, 0.6644], ["Ta", 0.5118, 0.8297, 0.6949], ["Be", 0.5667, 0.6949, 0.7417], ["N", 0.6935, 0.2735, 0.8392], ["Ta", 0.3097, 0.8389, 0.9374], ["N", 0.1914, 0.4432, 0.8737], ["Ta", 0.0657, 0.2211, 0.87], ["Ta", 0.5643, 0.4064, 0.7588], ["O", 0.1855, 0.3574, 0.9613], ["Ta", 0.182, 0.178, 0.9352], ["O", 0.9773, 0.5005, 0.6667], ["O", 0.8657, 0.507, 0.7158], ["O", 0.3196, 0.1695, 0.9622], ["O", 0.8427, 0.5847, 0.8595], ["N", 0.4805, 0.939, 0.73], ["O", 0.9984, 0.1828, 0.9138], ["O", 0.3283, 0.9603, 0.906], ["O", 0.6728, 0.8374, 0.7228], ["N", 0.5391, 0.4004, 0.8537], ["N", 0.7841, 0.7945, 0.8997], ["Ta", 0.5312, 0.2677, 0.8222], ["O", 0.3364, 0.1694, 0.6649], ["O", 0.0007, 0.4916, 0.9639], ["O", 0.0684, 0.3872, 0.7226], ["O", 0.99, 0.011, 0.8556], ["O", 0.2845, 0.5045, 0.8033], ["N", 0.0539, 0.2735, 0.8238], ["O", 0.3221, 0.3721, 0.9139], ["O", 0.4034, 0.0901, 0.848], ["Ta", 0.0824, 0.9124, 0.7751], ["N", 0.181, 0.0985, 0.8973], ["N", 0.3442, 0.6807, 0.9631], ["O", 0.2811, 0.7269, 0.7657], ["O", 0.7626, 0.2156, 0.7304], ["N", 0.7935, 0.1094, 0.7839], ["N", 0.6994, 0.4561, 0.792], ["O", 0.8674, 0.185, 0.8635], ["O", 0.8425, 0.688, 0.6663], ["O", 0.1641, 0.8284, 0.9631], ["O", 0.5077, 0.5306, 0.9628], ["Be", 0.2875, 0.8361, 0.7386], ["O", 0.8088, 0.6649, 0.9621], ["Ta", 0.8446, 0.8858, 0.6956], ["Ta", 0.8361, 0.0183, 0.9369], ["Ta", 0.8908, 0.7998, 0.8627], ["N", 0.8149, 0.7503, 0.8216], ["N", 0.2646, 0.2639, 0.8495], ["O", 0.4915, 0.9656, 0.6665], ["O", 0.4763, 0.9025, 0.8719], ["Ta", 0.7517, 0.8749, 0.7991], ["Ta", 0.8514, 0.2384, 0.8227], ["N", 0.1758, 0.0561, 0.8076], ["O", 0.4822, 0.6401, 0.851], ["N", 0.0088, 0.024, 0.9593]]}, "structure_after_r2scan": {"lattice_angstrom": [[9.228, 5.328, 0.0], [-9.228, 5.328, 0.0], [0.0, 0.0, 43.664]], "sites_fractional": [["Si", 0.9966, 0.4967, 0.6279], ["Si", 0.162, 0.8284, 0.627], ["Si", 0.9989, 0.9975, 0.6261], ["Si", 0.1685, 0.334, 0.6279], ["Si", 0.3357, 0.6634, 0.6283], ["Si", 0.3313, 0.1617, 0.626], ["Si", 0.5014, 0.4993, 0.6261], ["Si", 0.6694, 0.8347, 0.6273], ["Si", 0.4989, 0.9909, 0.6291], ["Si", 0.6652, 0.3309, 0.6265], ["Si", 0.8346, 0.6685, 0.6284], ["Si", 0.8337, 0.1701, 0.6285], ["C", 0.1668, 0.6624, 0.6142], ["C", 0.333, 0.9952, 0.6142], ["C", 0.1665, 0.1654, 0.6134], ["C", 0.3352, 0.4993, 0.6129], ["C", 0.4997, 0.8291, 0.6129], ["C", 0.4985, 0.3307, 0.6124], ["C", 0.6681, 0.6664, 0.6134], ["C", 0.8342, 0.0035, 0.6133], ["C", 0.6638, 0.1623, 0.6139], ["C", 0.8324, 0.4998, 0.6134], ["C", 0.9992, 0.8317, 0.612], ["C", 0.0003, 0.3331, 0.6136], ["Si", 0.1667, 0.6653, 0.5704], ["Si", 0.3334, 0.9989, 0.5703], ["Si", 0.1665, 0.1665, 0.57], ["Si", 0.3338, 0.5003, 0.5699], ["Si", 0.4998, 0.8324, 0.57], ["Si", 0.4998, 0.3329, 0.5695], ["Si", 0.6671, 0.6668, 0.5701], ["Si", 0.8332, 0.0011, 0.5701], ["Si", 0.6659, 0.1653, 0.5704], ["Si", 0.8333, 0.5003, 0.5701], ["Si", 0.9995, 0.8326, 0.5696], ["Si", 0.9999, 0.3332, 0.5703], ["C", 0.1667, 0.5, 0.5557], ["C", 0.3333, 0.8333, 0.5557], ["C", 0.1667, 1.0, 0.5557], ["C", 0.3333, 0.3333, 0.5557], ["C", 0.5, 0.6667, 0.5557], ["C", 0.5, 0.1667, 0.5557], ["C", 0.6667, 0.5, 0.5557], ["C", 0.8333, 0.8333, 0.5557], ["C", 0.6667, 1.0, 0.5557], ["C", 0.8333, 0.3333, 0.5557], ["C", 0.0, 0.6667, 0.5557], ["C", 0.0, 0.1667, 0.5557], ["Si", 0.1667, 0.5, 0.5123], ["Si", 0.3333, 0.8333, 0.5123], ["Si", 0.1667, 1.0, 0.5123], ["Si", 0.3333, 0.3333, 0.5123], ["Si", 0.5, 0.6667, 0.5123], ["Si", 0.5, 0.1667, 0.5123], ["Si", 0.6667, 0.5, 0.5123], ["Si", 0.8333, 0.8333, 0.5123], ["Si", 0.6667, 1.0, 0.5123], ["Si", 0.8333, 0.3333, 0.5123], ["Si", 0.0, 0.6667, 0.5123], ["Si", 0.0, 0.1667, 0.5123], ["C", 0.1667, 0.6667, 0.4978], ["C", 0.3333, 0.0, 0.4978], ["C", 0.1667, 0.1667, 0.4978], ["C", 0.3333, 0.5, 0.4978], ["C", 0.5, 0.8333, 0.4978], ["C", 0.5, 0.3333, 0.4978], ["C", 0.6667, 0.6667, 0.4978], ["C", 0.8333, 0.0, 0.4978], ["C", 0.6667, 0.1667, 0.4978], ["C", 0.8333, 0.5, 0.4978], ["C", 0.0, 0.8333, 0.4978], ["C", 0.0, 0.3333, 0.4978], ["Si", 0.1667, 0.6667, 0.4546], ["Si", 0.3333, 0.0, 0.4546], ["Si", 0.1667, 0.1667, 0.4546], ["Si", 0.3333, 0.5, 0.4546], ["Si", 0.5, 0.8333, 0.4546], ["Si", 0.5, 0.3333, 0.4546], ["Si", 0.6667, 0.6667, 0.4546], ["Si", 0.8333, 0.0, 0.4546], ["Si", 0.6667, 0.1667, 0.4546], ["Si", 0.8333, 0.5, 0.4546], ["Si", 0.0, 0.8333, 0.4546], ["Si", 0.0, 0.3333, 0.4546], ["C", 1.0, 0.5, 0.4403], ["C", 0.1667, 0.8333, 0.4403], ["C", 0.0, 0.0, 0.4403], ["C", 0.1667, 0.3333, 0.4403], ["C", 0.3333, 0.6667, 0.4403], ["C", 0.3333, 0.1667, 0.4403], ["C", 0.5, 0.5, 0.4403], ["C", 0.6667, 0.8333, 0.4403], ["C", 0.5, 1.0, 0.4403], ["C", 0.6667, 0.3333, 0.4403], ["C", 0.8333, 0.6667, 0.4403], ["C", 0.8333, 0.1667, 0.4403], ["Si", 1.0, 0.5, 0.397], ["Si", 0.1667, 0.8333, 0.397], ["Si", 0.0, 0.0, 0.397], ["Si", 0.1667, 0.3333, 0.397], ["Si", 0.3333, 0.6667, 0.397], ["Si", 0.3333, 0.1667, 0.397], ["Si", 0.5, 0.5, 0.397], ["Si", 0.6667, 0.8333, 0.397], ["Si", 0.5, 1.0, 0.397], ["Si", 0.6667, 0.3333, 0.397], ["Si", 0.8333, 0.6667, 0.397], ["Si", 0.8333, 0.1667, 0.397], ["C", 0.1667, 0.6667, 0.3825], ["C", 0.3333, 0.0, 0.3825], ["C", 0.1667, 0.1667, 0.3825], ["C", 0.3333, 0.5, 0.3825], ["C", 0.5, 0.8333, 0.3825], ["C", 0.5, 0.3333, 0.3825], ["C", 0.6667, 0.6667, 0.3825], ["C", 0.8333, 0.0, 0.3825], ["C", 0.6667, 0.1667, 0.3825], ["C", 0.8333, 0.5, 0.3825], ["C", 0.0, 0.8333, 0.3825], ["C", 0.0, 0.3333, 0.3825], ["H", 0.1667, 0.6667, 0.358], ["H", 0.3333, 0.0, 0.358], ["H", 0.1667, 0.1667, 0.358], ["H", 0.3333, 0.5, 0.358], ["H", 0.5, 0.8333, 0.358], ["H", 0.5, 0.3333, 0.358], ["H", 0.6667, 0.6667, 0.358], ["H", 0.8333, 0.0, 0.358], ["H", 0.6667, 0.1667, 0.358], ["H", 0.8333, 0.5, 0.358], ["H", 0.0, 0.8333, 0.358], ["H", 0.0, 0.3333, 0.358], ["Si", 0.0001, 0.5015, 0.0014], ["Si", 0.1642, 0.8321, 0.0003], ["Si", 0.0021, 0.004, 0.9999], ["Si", 0.1697, 0.3392, 0.0002], ["Si", 0.337, 0.6693, 0.0016], ["Si", 0.3335, 0.1678, 0.0009], ["Si", 0.4998, 0.5034, 0.9999], ["Si", 0.6699, 0.8355, 0.0006], ["Si", 0.4958, 0.9963, 0.999], ["Si", 0.6664, 0.3362, 0.9993], ["Si", 0.8283, 0.666, 0.9987], ["Si", 0.8302, 0.1674, 0.0011], ["C", 0.167, 0.6679, 0.0147], ["C", 0.3315, 0.9992, 0.0141], ["C", 0.1678, 0.1705, 0.0146], ["C", 0.3342, 0.5019, 0.0152], ["C", 0.5035, 0.8362, 0.0147], ["C", 0.5001, 0.3357, 0.0138], ["C", 0.6662, 0.668, 0.0147], ["C", 0.8348, 0.0026, 0.0149], ["C", 0.6619, 0.1658, 0.0137], ["C", 0.8335, 0.5029, 0.0144], ["C", 0.9978, 0.8331, 0.013], ["C", 1.0, 0.3341, 0.0144], ["Si", 0.1664, 0.6668, 0.0579], ["Si", 0.3331, 0.9997, 0.0575], ["Si", 0.1666, 0.1675, 0.0577], ["Si", 0.3336, 0.5, 0.058], ["Si", 0.5011, 0.8341, 0.0577], ["Si", 0.5002, 0.3339, 0.0574], ["Si", 0.6665, 0.6667, 0.0576], ["Si", 0.8336, 0.0005, 0.0579], ["Si", 0.6651, 0.166, 0.0573], ["Si", 0.8331, 0.5007, 0.0575], ["Si", 0.9992, 0.8328, 0.0572], ["Si", 0.0001, 0.3331, 0.0578], ["C", 0.1667, 0.5, 0.072], ["C", 0.3333, 0.8333, 0.072], ["C", 0.1667, 1.0, 0.072], ["C", 0.3333, 0.3333, 0.072], ["C", 0.5, 0.6667, 0.072], ["C", 0.5, 0.1667, 0.072], ["C", 0.6667, 0.5, 0.072], ["C", 0.8333, 0.8333, 0.072], ["C", 0.6667, 1.0, 0.072], ["C", 0.8333, 0.3333, 0.072], ["C", 0.0, 0.6667, 0.072], ["C", 0.0, 0.1667, 0.072], ["Si", 0.1667, 0.5, 0.1153], ["Si", 0.3333, 0.8333, 0.1153], ["Si", 0.1667, 1.0, 0.1153], ["Si", 0.3333, 0.3333, 0.1153], ["Si", 0.5, 0.6667, 0.1153], ["Si", 0.5, 0.1667, 0.1153], ["Si", 0.6667, 0.5, 0.1153], ["Si", 0.8333, 0.8333, 0.1153], ["Si", 0.6667, 1.0, 0.1153], ["Si", 0.8333, 0.3333, 0.1153], ["Si", 0.0, 0.6667, 0.1153], ["Si", 0.0, 0.1667, 0.1153], ["C", 0.1667, 0.6667, 0.1298], ["C", 0.3333, 0.0, 0.1298], ["C", 0.1667, 0.1667, 0.1298], ["C", 0.3333, 0.5, 0.1298], ["C", 0.5, 0.8333, 0.1298], ["C", 0.5, 0.3333, 0.1298], ["C", 0.6667, 0.6667, 0.1298], ["C", 0.8333, 0.0, 0.1298], ["C", 0.6667, 0.1667, 0.1298], ["C", 0.8333, 0.5, 0.1298], ["C", 0.0, 0.8333, 0.1298], ["C", 0.0, 0.3333, 0.1298], ["Si", 0.1667, 0.6667, 0.173], ["Si", 0.3333, 0.0, 0.173], ["Si", 0.1667, 0.1667, 0.173], ["Si", 0.3333, 0.5, 0.173], ["Si", 0.5, 0.8333, 0.173], ["Si", 0.5, 0.3333, 0.173], ["Si", 0.6667, 0.6667, 0.173], ["Si", 0.8333, 0.0, 0.173], ["Si", 0.6667, 0.1667, 0.173], ["Si", 0.8333, 0.5, 0.173], ["Si", 0.0, 0.8333, 0.173], ["Si", 0.0, 0.3333, 0.173], ["C", 1.0, 0.5, 0.1873], ["C", 0.1667, 0.8333, 0.1873], ["C", 0.0, 0.0, 0.1873], ["C", 0.1667, 0.3333, 0.1873], ["C", 0.3333, 0.6667, 0.1873], ["C", 0.3333, 0.1667, 0.1873], ["C", 0.5, 0.5, 0.1873], ["C", 0.6667, 0.8333, 0.1873], ["C", 0.5, 1.0, 0.1873], ["C", 0.6667, 0.3333, 0.1873], ["C", 0.8333, 0.6667, 0.1873], ["C", 0.8333, 0.1667, 0.1873], ["Si", 1.0, 0.5, 0.2307], ["Si", 0.1667, 0.8333, 0.2307], ["Si", 0.0, 0.0, 0.2307], ["Si", 0.1667, 0.3333, 0.2307], ["Si", 0.3333, 0.6667, 0.2307], ["Si", 0.3333, 0.1667, 0.2307], ["Si", 0.5, 0.5, 0.2307], ["Si", 0.6667, 0.8333, 0.2307], ["Si", 0.5, 1.0, 0.2307], ["Si", 0.6667, 0.3333, 0.2307], ["Si", 0.8333, 0.6667, 0.2307], ["Si", 0.8333, 0.1667, 0.2307], ["C", 0.1667, 0.6667, 0.2451], ["C", 0.3333, 0.0, 0.2451], ["C", 0.1667, 0.1667, 0.2451], ["C", 0.3333, 0.5, 0.2451], ["C", 0.5, 0.8333, 0.2451], ["C", 0.5, 0.3333, 0.2451], ["C", 0.6667, 0.6667, 0.2451], ["C", 0.8333, 0.0, 0.2451], ["C", 0.6667, 0.1667, 0.2451], ["C", 0.8333, 0.5, 0.2451], ["C", 0.0, 0.8333, 0.2451], ["C", 0.0, 0.3333, 0.2451], ["H", 0.1667, 0.6667, 0.2696], ["H", 0.3333, 0.0, 0.2696], ["H", 0.1667, 0.1667, 0.2696], ["H", 0.3333, 0.5, 0.2696], ["H", 0.5, 0.8333, 0.2696], ["H", 0.5, 0.3333, 0.2696], ["H", 0.6667, 0.6667, 0.2696], ["H", 0.8333, 0.0, 0.2696], ["H", 0.6667, 0.1667, 0.2696], ["H", 0.8333, 0.5, 0.2696], ["H", 0.0, 0.8333, 0.2696], ["H", 0.0, 0.3333, 0.2696], ["O", 0.9271, 0.9138, 0.7667], ["Ta", 0.4122, 0.7195, 0.7954], ["Ta", 0.2149, 0.0033, 0.8637], ["N", 0.6845, 0.3481, 0.9603], ["O", 0.8587, 0.4208, 0.9016], ["N", 0.679, 0.8405, 0.6664], ["N", 0.9807, 0.4328, 0.8185], ["O", 0.5358, 0.1619, 0.7743], ["Ta", 0.6125, 0.0466, 0.7599], ["Ta", 0.834, 0.3442, 0.9416], ["N", 0.5958, 0.7284, 0.779], ["O", 0.0802, 0.7983, 0.8628], ["N", 0.6562, 0.3292, 0.6663], ["O", 0.1805, 0.7082, 0.7151], ["Ta", 0.4184, 0.4148, 0.8732], ["Ta", 0.3124, 0.5381, 0.9311], ["O", 0.2328, 0.9224, 0.7517], ["Ta", 0.4776, 0.3216, 0.6864], ["O", 0.0474, 0.6851, 0.7838], ["O", 0.1412, 0.8083, 0.6636], ["N", 0.1811, 0.3519, 0.6663], ["Ta", 0.1779, 0.482, 0.8327], ["O", 0.7364, 0.9508, 0.9043], ["N", 0.9346, 0.0591, 0.7147], ["Ta", 0.2584, 0.4502, 0.7014], ["O", 0.4299, 0.6337, 0.7182], ["O", 0.6942, 0.8497, 0.9629], ["O", 0.5197, 0.9279, 0.7968], ["O", 0.5783, 0.2842, 0.7203], ["O", 0.7376, 0.8526, 0.841], ["Ta", 0.6084, 0.7868, 0.8779], ["O", 0.2867, 0.6865, 0.8309], ["Ta", 0.796, 0.3219, 0.6934], ["N", 0.5052, 0.6417, 0.9124], ["O", 0.3514, 0.3429, 0.7157], ["O", 0.9588, 0.7929, 0.7169], ["O", 0.5925, 0.4335, 0.902], ["Be", 0.4773, 0.0076, 0.88], ["O", 0.9877, 0.9823, 0.6629], ["O", 0.6067, 0.5463, 0.74], ["N", 0.8209, 0.1671, 0.9609], ["O", 0.2386, 0.6457, 0.9115], ["Ta", 0.0177, 0.6762, 0.695], ["Ta", 0.6605, 0.6003, 0.9287], ["O", 0.5995, 0.1649, 0.8932], ["Ta", 0.9637, 0.1839, 0.7442], ["O", 0.3512, 0.6611, 0.6668], ["Ta", 0.6906, 0.3435, 0.8747], ["Ta", 0.8878, 0.5565, 0.8089], ["O", 0.1303, 0.1968, 0.7663], ["O", 0.4687, 0.9686, 0.9614], ["O", 0.4266, 0.3101, 0.7903], ["O", 0.8312, 0.1997, 0.666], ["Ta", 0.2227, 0.2168, 0.8039], ["O", 0.505, 0.4868, 0.6644], ["Ta", 0.5174, 0.817, 0.6928], ["Be", 0.5757, 0.6757, 0.7397], ["N", 0.6988, 0.2385, 0.835], ["Ta", 0.3092, 0.8248, 0.9369], ["N", 0.209, 0.4164, 0.8726], ["Ta", 0.0748, 0.1967, 0.8708], ["Ta", 0.5741, 0.3802, 0.7578], ["O", 0.1872, 0.3542, 0.9621], ["Ta", 0.1859, 0.1701, 0.937], ["O", 0.9741, 0.4918, 0.6662], ["O", 0.8744, 0.4947, 0.716], ["O", 0.3234, 0.1625, 0.9636], ["O", 0.8302, 0.5531, 0.8521], ["N", 0.492, 0.9234, 0.7294], ["O", 0.01, 0.1773, 0.9146], ["O", 0.331, 0.9355, 0.901], ["O", 0.6816, 0.8175, 0.7211], ["N", 0.538, 0.349, 0.8483], ["N", 0.7728, 0.7259, 0.8952], ["Ta", 0.5194, 0.2036, 0.8196], ["O", 0.3411, 0.1653, 0.6643], ["O", 0.9941, 0.4882, 0.9635], ["O", 0.0876, 0.3739, 0.7261], ["O", 0.0087, 0.9861, 0.8584], ["O", 0.3044, 0.4847, 0.8021], ["N", 0.0703, 0.2461, 0.8239], ["O", 0.3241, 0.3564, 0.9157], ["O", 0.407, 0.0454, 0.848], ["Ta", 0.0823, 0.8765, 0.7774], ["N", 0.1886, 0.0757, 0.9019], ["N", 0.3397, 0.674, 0.9629], ["O", 0.3012, 0.7084, 0.7646], ["O", 0.7765, 0.1982, 0.7318], ["N", 0.8104, 0.0826, 0.7842], ["N", 0.7303, 0.4375, 0.7844], ["O", 0.8754, 0.1578, 0.8624], ["O", 0.844, 0.682, 0.666], ["O", 0.1657, 0.8215, 0.9618], ["O", 0.5012, 0.5169, 0.9624], ["Be", 0.2932, 0.818, 0.7392], ["O", 0.8058, 0.6578, 0.9612], ["Ta", 0.852, 0.8719, 0.6944], ["Ta", 0.8414, 0.0188, 0.94], ["Ta", 0.8891, 0.7703, 0.8572], ["N", 0.8716, 0.7458, 0.8121], ["N", 0.2705, 0.225, 0.8519], ["O", 0.4978, 0.9596, 0.6661], ["O", 0.5103, 0.8821, 0.8719], ["Ta", 0.7745, 0.8572, 0.7962], ["Ta", 0.8699, 0.2166, 0.8218], ["N", 0.1866, 0.0206, 0.8098], ["O", 0.5012, 0.5961, 0.8532], ["N", 0.0078, 0.0194, 0.9607]]}, "definitions": "The barrier for holes is the channel's valence edge less the insulator's, and that for electrons is the insulator's conduction edge less the channel's. By our own rule, the glass's valence edge passes over one filled level for every 20 anions, which in oxides usually puts it 0.2 to 0.7 eV under the highest, and with nitrogen can put it further. Its conduction edge passes over up to as many empty levels that are spread over fewer than ten atoms.", "run_times": ["r²SCAN and HSE06 on the channel's crystal (8 atoms): 8 s on 16 vCPUs (Intel Xeon).", "melt, quench and vibrations of the glass with PET-MAD, 6 runs (101 atoms): 1,481 to 1,685 s each on 4 vCPUs (AMD EPYC).", "r²SCAN relaxation of the glass in the DFT code, 6 runs (101 atoms): 166 to 903 s each on 16 vCPUs (Intel Xeon).", "levels of the glass in the DFT code, once with HSE06 and twice with dielectric-dependent PBE0, 6 runs (101 atoms): 319 to 426 s each on 16 vCPUs (Intel Xeon).", "melt and quench of the insulator on the channel with PET-MAD, 10 runs (276 atoms): 1,083 to 1,763 s each on 16 vCPUs (AMD EPYC).", "r²SCAN relaxation of the stack in the DFT code, 10 runs (372 atoms): 235 to 681 s each on 16 vCPUs (Intel Xeon)."]}